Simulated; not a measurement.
{"fragment": "TiH(CH3)Cl2", "formula": "TiCH4Cl2", "face": "γ-TiAl(110)", "about": "Part of a network of reactions for the thermal atomic layer deposition of TiAl on itself. The slab was cut from the crystal at rev-vdW-DF2's lattice (a = 2.808, c = 4.064 Å), and is 8.4 Å thick, with its lowest 57% of atoms held and Al outermost. Its indices are those of the usual four-atom cell, whose a is √2 times that one. In rev-vdW-DF2 it had the lowest surface energy, by only 1 to 3%, of 8 endings of 5 low-index faces that aren't polar, each in its smallest cell, at chemical potentials midway between those of the film's equilibria with its two neighbouring solids. In rev-vdW-DF2's tests of this slab with Cl, CO and an adatom, a finer k-mesh than the energies' moved an energy of adsorption by up to 0.02 eV (1.3%), a wider cell (where the site was the same) by 0.02 eV (1.4%), and more held layers by 0.09 eV (6.0%), where the percentages are of those energies' mean size. The film is taken to be this form of the crystal, though it may grow in another, or be amorphous. The clean slab has no moment in rev-vdW-DF2, but r²SCAN+rVV10 has a magnetic state that is 5 meV an atom lower, which isn't used.", "method": "Plane-wave PAW DFT. rev-vdW-DF2 made the structures and vibrations, from starts that learned potentials proposed, and r²SCAN+rVV10, optB88-vdW and RPBE are single points on those structures. optB88-vdW is close kin to rev-vdW-DF2, so their agreement shows little, and RPBE has no dispersion, so it binds large fragments too weakly. A star marks what is adsorbed. Each fragment is alone in its cell on a clean face, where a film that grows is crowded and rough. Energies are electronic, with no zero-point energy unless they say so. The slab is Al48Ti36, with its lowest 48 atoms held, in a cell of 1.37 nm² by 25 Å, with a dipole correction. Its k-mesh is 2×2 shifted for structures and 3×3 for energies, which are extrapolated from a Gaussian smearing of 0.2 eV. Each energy had a search for lower electronic states. rev-vdW-DF2's also tested for a magnet, and the other methods have spin only where it found one. Free molecules and solids were relaxed in rev-vdW-DF2 too, in cells and meshes of their own, and each method has one cutoff for them and the slab. Atoms count as bonded within 1.22 times the sum of their covalent radii plus 0.1 Å, and hollows of different stacking aren't told apart. Wavenumbers are with the slab held still, so by the reduced mass the stretch of a bond to one of its atoms is too low, by up to about half where that atom is much the lighter.", "search": "The learned potential PET-MAD relaxed 112 starts, which were made by docking it at random sites. It then tried 64 changes to the lowest. Another learned potential relaxed 144 more starts. DFT relaxed 3 of the proposed structures.", "known_errors": ["Against 9 binding energies of H, O and small molecules on Ru, Rh and Ir, derived from measurements, the mean absolute error was 0.33 eV (29% of the mean size) in rev-vdW-DF2, 0.49 (43%) in r²SCAN+rVV10, 0.33 (29%) in optB88-vdW and 0.29 (25%) in RPBE. In rev-vdW-DF2, all of them were too strong. RPBE's error is mostly that of NH₃ and two alkanes, which it binds too weakly or not at all. In rev-vdW-DF2, 7 differences between them of over 0.2 eV (0.61 on average) were 25% off, and 100% had the right sign. So rev-vdW-DF2 missed our pass mark (0.2 eV and 25%, with differences under 50% off and 85% right in sign). Trends between faces are barely tested. No measured case had a halogen, a precursor or a large ligand, or was on Mo or a compound.", "In all 26 whole reactions that were checked against tabulated enthalpies (of metal halides, carbonyls and RuO₄), all four methods put the way from the gaseous precursor to the film too far uphill, by a mean 1.6 to 1.9 eV a molecule (47% to 57% of the mean size). Their spread doesn't show this error, and how it's shared among the steps is unknown.", "A random 75 early fragments were searched again, about three times as hard and from another seed. In rev-vdW-DF2 that found a state over 0.1 eV lower (3% of a mean formation energy) in 6 of them, by at most 0.8 eV. The larger ones among them had had about 50 to 65 starts on PET-MAD, where later ones have 112."], "first_starts_that_became_something_else_on_PET-MAD": {"Ti(CH3)Cl2* + H*": 9, "TiHCl2* + CH3*": 1, "TiH(CH3)Cl* + Cl*": 1}, "formation_energy_eV": {"reaction": "Ti(solid) + CH4(g) + 2 HCl(g) → TiH(CH3)Cl2* + H2(g)", "rev-vdW-DF2": -4.05, "r²SCAN+rVV10": -4.4, "optB88-vdW": -4.25, "RPBE": -2.99, "range": "1.41 eV, 36% of their mean size (0.35 eV without RPBE)", "signs": "agree"}, "in_rev-vdW-DF2": {"bonded": "Ti to 4 Al and 1 Ti; C to 1 Al; Cl to 1 Al (×2); H to 1 Al", "bonds_to_the_slab_Å": {"Ti1–Ti(s)": [2.7], "Ti1–Al(s)": [2.72, 2.77, 2.92, 2.92], "C2–Al(s)": [2.17], "Cl6–Al(s)": [2.41], "Cl7–Al(s)": [2.36], "H8–Al(s)": [1.73]}, "own_bonds_Å": {"Ti1–C2": 2.28, "C2–H3": 1.12, "C2–H4": 1.1, "C2–H5": 1.1, "Ti1–Cl6": 2.42, "Ti1–Cl7": 2.46, "Ti1–H8": 1.85}, "bader_charge_e": -1.71, "bader_charges_e": {"Ti1": 1.17, "C2": -0.7, "H3": -0.01, "H4": 0.03, "H5": 0.03, "Cl6": -0.76, "Cl7": -0.78, "H8": -0.68}, "work_function_eV": {"clean": 4.29, "with_it": 4.44}, "d_band_centre_of_the_bonded_atoms_when_clean_eV": 1.13, "largest_move_of_a_slab_atom_Å": 0.15, "poses_and_their_eV_above_it_on_the_structures_mesh": [["Ti to 4 Al and 1 Ti; C to 1 Al; Cl to 1 Al (×2); H to 1 Al", 0.0], ["Ti to 4 Al and 1 Ti; C to 1 Al; Cl to 1 Al (×2); H to 1 Al", 0.06]], "structure_Å": "Ti1 0.00 0.00 1.44; C2 1.63 -1.35 2.30; H3 1.32 -0.61 3.07; H4 2.73 -1.36 2.40; H5 1.24 -2.33 2.60; Cl6 -1.43 1.70 2.40; Cl7 -1.59 -1.62 2.40; H8 1.37 1.21 1.71; Ti(s) -0.14 0.00 -1.25; Al(s) 1.94 -1.40 0.15; Al(s) -2.19 -1.40 0.13; Al(s) 1.95 1.43 0.09; Al(s) -2.17 1.43 0.12"}, "run_times": ["a search for a fragment's poses with the learned potential PET-MAD (92 atoms): 980 s on 16 vCPUs (Intel Xeon).", "relaxations with a learned potential, and not DFT (92 atoms): 10 s on one shared H100.", "rev-vdW-DF2 relaxation of a slab, 4 runs (84 to 92 atoms): 24 to 234 s each on 16 vCPUs (AMD EPYC).", "rev-vdW-DF2 single point on a slab, with a search for lower electronic states, 3 runs (84 to 92 atoms): 22 to 260 s each on 16 vCPUs (AMD EPYC).", "r²SCAN+rVV10 single point on a slab, with a search for lower electronic states, 2 runs (84 to 92 atoms): 85 to 408 s each on 16 vCPUs (AMD EPYC).", "optB88-vdW single point on a slab, with a search for lower electronic states, 2 runs (84 to 92 atoms): 35 to 178 s each on 16 vCPUs (AMD EPYC, Intel Xeon).", "RPBE single point on a slab, with a search for lower electronic states, 2 runs (84 to 92 atoms): 26 to 69 s each on 16 vCPUs (AMD EPYC, Intel Xeon).", "rev-vdW-DF2 force constants of an adsorbate by finite differences in the DFT code, 2 runs (92 atoms): 479 to 660 s each on 16 vCPUs (Intel Xeon)."]}